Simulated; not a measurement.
{"series": "Responses to fields and strains: HfO2 with n Mg on cation sites and n anion vacancies, in a cell of 32 formula units, as a (001) film at -2% strain", "what_changes": "the number n", "about": "These values are gathered from the members' own records, and the series may have further members that aren't given here. A pair of members is compared in the methods that have both. The methods disagree on it if two put it in opposite orders, each by more than any stated margin, and it's otherwise too close to tell if one is within that margin. Signs are counted likewise. A percentage is null where the mean size is within the margin. Agreement between methods doesn't show that they're right.", "quantities": [{"quantity": "the polar phase's static permittivity normal to the film", "methods_and_checks": ["DFT, for one domain at 0 K, from structures that the learned potential PET-MAD proposed. Each functional has its own relaxations. Against measurements, the static permittivity of stress-free cells in r²SCAN+rVV10 had errors of −31 to +145% (8 values) in HfO2 and its alloys and −11 to +27% (6 values) in ZrO2 and its alloys."], "members": [{"member": "n = 0 (Hf32O64)", "r²SCAN+rVV10": 20.4, "r²SCAN": 20.9, "PBEsol": 21.3, "LDA": 20.2}, {"member": "n = 1 (Hf31MgO63)", "r²SCAN+rVV10": 21.0, "r²SCAN": 21.4, "PBEsol": 21.9, "LDA": 20.9}, {"member": "n = 2 (Hf30Mg2O62)", "r²SCAN+rVV10": 23.6, "r²SCAN": 23.1, "PBEsol": 24.5, "LDA": 24.8}], "agreement": {"margin": 0.2, "all methods": {"on_each_member's_sign": {"agree": 3, "disagree": 0}, "on_each_pair's_order": {"agree": 3, "disagree": 0}}, "r²SCAN against r²SCAN+rVV10": {"on_each_member's_sign": {"agree": 3, "disagree": 0}, "on_each_pair's_order": {"agree": 3, "disagree": 0}, "mean_difference": 0.133, "mean_absolute_difference_as_percent_of_the_mean_size": 2.2, "mean_absolute_difference_in_changes_between_members_as_percent_of_their_mean_size": 31.2}, "PBEsol against r²SCAN+rVV10": {"on_each_member's_sign": {"agree": 3, "disagree": 0}, "on_each_pair's_order": {"agree": 3, "disagree": 0}, "mean_difference": 0.9, "mean_absolute_difference_as_percent_of_the_mean_size": 4.2, "mean_absolute_difference_in_changes_between_members_as_percent_of_their_mean_size": 0.0}, "LDA against r²SCAN+rVV10": {"on_each_member's_sign": {"agree": 3, "disagree": 0}, "on_each_pair's_order": {"agree": 3, "disagree": 0}, "mean_difference": 0.3, "mean_absolute_difference_as_percent_of_the_mean_size": 2.3, "mean_absolute_difference_in_changes_between_members_as_percent_of_their_mean_size": 43.7}}}, {"quantity": "the polar phase's e33, in C/m²", "methods_and_checks": ["DFT, for one domain at 0 K, from structures that the learned potential PET-MAD proposed. Each functional has its own relaxations. Signs are for an axis along the polarisation, as counted from the fluorite structure. This quantity wasn't checked against measurements in HfO2 or ZrO2."], "members": [{"member": "n = 0 (Hf32O64)", "r²SCAN+rVV10": -0.82, "r²SCAN": -0.65, "PBEsol": -0.75, "LDA": -0.92}, {"member": "n = 1 (Hf31MgO63)", "r²SCAN+rVV10": -0.64, "r²SCAN": -0.49, "PBEsol": -0.59, "LDA": -0.76}, {"member": "n = 2 (Hf30Mg2O62)", "r²SCAN": -0.09, "PBEsol": -0.1, "LDA": -0.11}]}, {"quantity": "the polar phase's d33 with its plane clamped, in pm/V", "methods_and_checks": ["DFT, for one domain at 0 K, from structures that the learned potential PET-MAD proposed. Each functional has its own relaxations. Signs are for an axis along the polarisation, as counted from the fluorite structure. This quantity wasn't checked against measurements in HfO2 or ZrO2."], "members": [{"member": "n = 0 (Hf32O64)", "r²SCAN+rVV10": -1.87, "r²SCAN": -1.47, "PBEsol": -1.77, "LDA": -2.09}, {"member": "n = 1 (Hf31MgO63)", "r²SCAN+rVV10": -1.47, "r²SCAN": -1.12, "PBEsol": -1.4, "LDA": -1.73}, {"member": "n = 2 (Hf30Mg2O62)", "LDA": -0.05}]}, {"quantity": "the tetragonal phase's static permittivity normal to the film, with its fourfold axis along the film's normal", "methods_and_checks": ["DFT, for one domain at 0 K, from structures that the learned potential PET-MAD proposed. Each functional has its own relaxations. Against measurements, the static permittivity of stress-free cells in r²SCAN+rVV10 had errors of −31 to +145% (8 values) in HfO2 and its alloys and −11 to +27% (6 values) in ZrO2 and its alloys."], "members": [{"member": "n = 0 (Hf32O64)", "r²SCAN+rVV10": 16.5, "r²SCAN": 16.4, "PBEsol": 17.6, "LDA": 17.8}, {"member": "n = 1 (Hf31MgO63)", "note": "In r²SCAN and PBEsol the tetragonal cell has distorted with the cell's own period, and only 29 to 74% of the Hf and Zr that could have eight bonds keep them. That can halve its permittivity. In r²SCAN+rVV10 the tetragonal cell would deform if it were wholly free, so its permittivity is only that of a held cell. The other methods weren't tested for that.", "r²SCAN+rVV10": 18.2, "r²SCAN": 17.8, "PBEsol": 19.6, "LDA": 19.0}, {"member": "n = 2 (Hf30Mg2O62)", "note": "In every method the tetragonal cell has distorted with the cell's own period, and only 53% of the Hf and Zr that could have eight bonds keep them. That can halve its permittivity.", "r²SCAN+rVV10": 19.2, "r²SCAN": 19.2, "PBEsol": 20.6, "LDA": 20.8}], "agreement": {"margin": 0.2, "all methods": {"on_each_member's_sign": {"agree": 3, "disagree": 0}, "on_each_pair's_order": {"agree": 3, "disagree": 0}}, "r²SCAN against r²SCAN+rVV10": {"on_each_member's_sign": {"agree": 3, "disagree": 0}, "on_each_pair's_order": {"agree": 3, "disagree": 0}, "mean_difference": -0.167, "mean_absolute_difference_as_percent_of_the_mean_size": 0.9, "mean_absolute_difference_in_changes_between_members_as_percent_of_their_mean_size": 14.8}, "PBEsol against r²SCAN+rVV10": {"on_each_member's_sign": {"agree": 3, "disagree": 0}, "on_each_pair's_order": {"agree": 3, "disagree": 0}, "mean_difference": 1.3, "mean_absolute_difference_as_percent_of_the_mean_size": 7.2, "mean_absolute_difference_in_changes_between_members_as_percent_of_their_mean_size": 11.1}, "LDA against r²SCAN+rVV10": {"on_each_member's_sign": {"agree": 3, "disagree": 0}, "on_each_pair's_order": {"agree": 3, "disagree": 0}, "mean_difference": 1.23, "mean_absolute_difference_as_percent_of_the_mean_size": 6.9, "mean_absolute_difference_in_changes_between_members_as_percent_of_their_mean_size": 29.6}}}, {"quantity": "the monoclinic phase's static permittivity normal to the film, with its long axis (when stress-free) along the film's normal and its twofold axis in the film's plane", "methods_and_checks": ["DFT, for one domain at 0 K, from structures that the learned potential PET-MAD proposed. Each functional has its own relaxations. Against measurements, the static permittivity of stress-free cells in r²SCAN+rVV10 had errors of −31 to +145% (8 values) in HfO2 and its alloys and −11 to +27% (6 values) in ZrO2 and its alloys."], "members": [{"member": "n = 0 (Hf32O64)", "r²SCAN+rVV10": 14.3, "r²SCAN": 14.5, "PBEsol": 14.9, "LDA": 14.2}, {"member": "n = 1 (Hf31MgO63)", "r²SCAN+rVV10": 14.2, "r²SCAN": 14.5, "PBEsol": 14.8, "LDA": 14.2}, {"member": "n = 2 (Hf30Mg2O62)", "r²SCAN+rVV10": 14.3, "r²SCAN": 14.5, "PBEsol": 14.9, "LDA": 14.3}], "agreement": {"margin": 0.2, "all methods": {"on_each_member's_sign": {"agree": 3, "disagree": 0}, "on_each_pair's_order": {"agree": 0, "disagree": 0, "too_close_to_tell": 3}}, "r²SCAN against r²SCAN+rVV10": {"on_each_member's_sign": {"agree": 3, "disagree": 0}, "on_each_pair's_order": {"agree": 0, "disagree": 0, "too_close_to_tell": 3}, "mean_difference": 0.233, "mean_absolute_difference_as_percent_of_the_mean_size": 1.6, "mean_absolute_difference_in_changes_between_members_as_percent_of_their_mean_size": null}, "PBEsol against r²SCAN+rVV10": {"on_each_member's_sign": {"agree": 3, "disagree": 0}, "on_each_pair's_order": {"agree": 0, "disagree": 0, "too_close_to_tell": 3}, "mean_difference": 0.6, "mean_absolute_difference_as_percent_of_the_mean_size": 4.2, "mean_absolute_difference_in_changes_between_members_as_percent_of_their_mean_size": null}, "LDA against r²SCAN+rVV10": {"on_each_member's_sign": {"agree": 3, "disagree": 0}, "on_each_pair's_order": {"agree": 0, "disagree": 0, "too_close_to_tell": 3}, "mean_difference": -0.0333, "mean_absolute_difference_as_percent_of_the_mean_size": 0.2, "mean_absolute_difference_in_changes_between_members_as_percent_of_their_mean_size": null}}}]}